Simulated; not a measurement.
{"formula": "UW3O11", "space_group": "Pmma", "property": "magnetic ground state among collinear orders", "method": {"name": "r²SCAN+U (U = 1 eV on uranium and 3 eV on W)", "program": "dft", "known_error": "On oxides and halides of Ce and uranium we have tested it on only two measured magnets, which are too few to give its error."}, "notes": ["The moments are spins alone, and a site's is that within a sphere whose radius is about 0.4 of its atom's shortest bond.", "A label such as W1 counts that element's sites, in the structure's order.", "The values with spin–orbit coupling rest on a further run, with no atom moved and the spins started along c. All the others leave it out.", "The polarisation is averaged over about 0.1 eV.", "The moments on uranium are the spins alone, without the orbital moment, which opposes the spin and is usually as large or larger. The real moments on uranium, and their order, may be quite different, or they may vanish."], "caution": "Some of these results are doubtful; see the notes after them.", "values": {"magnetic_order": "ferromagnetic", "kind_of_order_is_decided_in_this_method": false, "net_moment_μB_per_formula_unit": 1.68, "magnetisation_T": 0.097, "site_moments_μB": {"U": 0.82, "W1": 0.28, "W2": 0.07, "O1": -0.07, "O4": -0.07, "O5": -0.05, "O7": -0.05}, "spin_polarisation_at_fermi_level_percent": 58, "with_spin_orbit": {"sizes_of_spin_moments_μB": {"U": 0.75, "W": {"from": 0.11, "to": 0.26}}, "net_spin_moment_μB_per_formula_unit": 1.73}, "without_it_on_the_same_k_points": {"sizes_of_spin_moments_μB": {"U": 0.82, "W": {"from": 0.12, "to": 0.28}}, "net_spin_moment_μB_per_formula_unit": 1.88}, "list_of_orders": [{"order": "parallel spins", "energy_meV_per_magnetic_atom": 0}, {"order": "spins opposed in all of the U–U pairs at 3.81 Å, none at 3.88 Å and all at 13.84 Å", "energy_meV_per_magnetic_atom": 1.9}, {"order": "parallel spins with another filling of the orbitals", "energy_meV_per_magnetic_atom": 19.8}, {"order": "spins opposed in all of the U–U pairs at 3.81 Å, all at 3.88 Å and none at 13.84 Å", "energy_meV_per_magnetic_atom": 21}]}, "structure": {"cell": {"a": 7.49, "b": 3.871, "c": 14.021}, "sites": [["U", "2e", 0.25, 0, 0.4834], ["W", "2a", 0, 0, 0], ["W", "4i", 0.0002, 0, 0.734], ["O", "2b", 0, 0.5, 0], ["O", "2e", 0.25, 0, 0.3053], ["O", "2e", 0.25, 0, 0.7456], ["O", "2e", 0.25, 0, 0.9802], ["O", "2f", 0.25, 0.5, 0.4632], ["O", "4i", 0.0352, 0, 0.5904], ["O", "4i", 0.0404, 0, 0.1381], ["O", "4j", 0.001, 0.5, 0.2709]], "relaxed_in": "r²SCAN+U (U = 1 eV on uranium and 3 eV on W)", "starting_structure": "a calculated one from the Materials Project"}, "ground_state": {"method": "r²SCAN+U", "program": "dft", "energy_above_hull_meV_per_atom": 36}, "notes_on_the_results": {"notes": ["By their coarse meshes of k-points, the list's energies can be several meV off.", "The magnetic order is undecided, since the lowest states are too close to rank with confidence. One of them has a net moment of 0.7 μB per formula unit, and the values are for another. The pairs that O bridges at over 140° are W–O–W at 3.75 Å (163°) and 3.87 Å (180°); and U–O–U at 3.87 Å (163°).", "No state is clearly lower than this one, of those found from 14 collinear starts. The list's distances and energies, per U, are from rougher runs with fewer k-points, on the structure to which parallel spins first relaxed. With the two compared states relaxed and with the full k-points, the best other state (spins opposed in none of the pairs at 3.81 Å, all at 3.88 Å and all at 13.84 Å) lies 3.1 meV per U lower. That is so slight that parallel spins are shown by convention. The list leaves out further states, from +22 up.", "The electrons with a U may settle in several states, and this is the lowest that a search found in this cell.", "The ground state's Fermi level lies about 0.9 eV above a gap of about 0.6 eV, with 2 electrons between them for every 30 atoms.", "The crystal comes out as a metal with its U, which suits insulators: a U favours moments, and an order of charges or orbitals that would open a gap can be missed."]}}